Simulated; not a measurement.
{"formula": "Ca6In2O", "space_group": "Fm-3m", "property": "barrier to an atom's migration", "of": {"atom": "Ca", "mechanism": "interstitial", "path": "the easiest that leads in all three directions"}, "method": {"name": "r²SCAN in a supercell, on paths from nudged elastic bands in the learned potential PET-OMat", "program": "The DFT code, with UPET 0.3.1 and ASE 3.30 for the paths", "known_error": ""}, "notes": ["The barrier is the least energy, above the lowest form of one isolated interstitial, at which the hops that were found join into one network in three directions. The energy to make the interstitial, its binding to other defects, and zero-point motion are left out.", "The supercell has 72 atoms and repeats every 14.1 Å, with the crystal's lattice held. The interstitial is neutral, since the crystal is a metal.", "The potential's own figures and the hops' lengths come from structures that the learned potential PET-OMat relaxed and DFT didn't. The potential was trained on PBE.", "The search follows a limited number of forms and hops, and can miss a lower path.", "Fixed settings of the search for hops, unless a run says otherwise: BFGS relaxes the defect's forms to 0.015 eV/Å or for 150 steps, whichever comes first. Each hop is first relaxed halfway along, in up to 5 of the roomiest ways past the atoms in between. Only hops that may bear on a barrier, and a few more, get a band, by one of those ways. Another way gets one only if its middle lies below that band's top, so a lower way can be missed. A band starts with 5 to 9 images between its ends, and has springs of 1 eV/Å² and the improved tangent. FIRE moves it to 0.3 eV/Å or for 25 steps, and then, with its top image climbing and looser limits for the others, to 0.04 eV/Å or for 80 steps. A band that passes a resting place is split there. A top image that hasn't settled is then moved on its own, by BFGS. A hop is given up if its ends relax to other places, if over 0.12 eV/Å is left on its top image, or if an atom jumps over 2.2 Å between images. In a larger cell BFGS relaxes each form and saddle to 0.01 eV/Å or for 110 steps, with a saddle kept from moving along its unstable mode, or along its band if none is found. It counts as lost there if its fastest atom's distance to one of its 4 nearest neighbours changes by over 0.3 Å. Any band still running 120 minutes into the search is stopped, and so is any relaxation at 180 minutes.", "Fixed settings of the denser bands in PET-OMat: up to 12 hops that still have no saddle, and may decide the easiest path or the barrier that was asked for, get such bands from two starts, and keep the lower. Those have 7 to 35 images between their ends, whatever number the run has set, and springs of 5 eV/Å². FIRE moves them whole for up to 250 steps, and only then do their top images climb, by BFGS. They are given up 220 minutes into the search, and in this potential the search's other two limits on time are 180 minutes longer than usual.", "Fixed settings of DFT's correction of a hop: it takes up to 10 quasi-Newton steps, which start from the potential's force constants and move no atom over 0.2 Å. They end once the next is predicted to change the energy by under 0.02 eV, or 0.06 after the last that is allowed, and that change is added. A saddle whose first forces reach 0.15 eV/Å (rms) is also tested by a step off it, if any step is left.", "The remaining notes are on the crystal's structure and ground state.", "r²SCAN can give a metal moments that are too large, or that the real one lacks, and can choose the wrong order."], "caution": "Some of these results are doubtful; see the notes after them.", "structure": {"cell": {"a": 9.946}, "sites": [["Ca", "24e", 0.2406, 0, 0], ["In", "8c", 0.25, 0.25, 0.25], ["O", "4a", 0, 0, 0]], "relaxed_in": "r²SCAN", "starting_structure": "a calculated one from the Alexandria database"}, "values": {"barrier_in_all_three_directions_eV": 0.25, "hops_calculated_in_DFT": [{"between": "form A and form A", "atoms_move_by_Å": [1.42, 1.4, 1.29], "saddle_above_the_lowest_form_eV": 0.08}, {"between": "form A and form A", "atoms_move_by_Å": [1.76, 1.42, 1.4], "saddle_above_the_lowest_form_eV": 0.13}, {"between": "form A and form A", "only_turns_in_place": true, "atoms_move_by_Å": [1.99, 1.99], "saddle_above_the_lowest_form_eV": 0.25}], "neighbours_of_the_atom_that_moves_farthest": {"at_the_limiting_saddle": "1 O at 2.73 Å, 2 In at 2.86 to 3.29 Å and 1 Ca at 2.67 Å", "nearest_other_atom_there": "Ca at 3.18 Å", "nearest_O_there_had_they_not_moved": "2.72 Å"}, "by_the_learned_potential_alone": {"barrier_in_all_three_directions_without_size_correction_eV": 0.29, "energies_along_the_limiting_hop_without_size_correction_eV": [0.0, 0.12, 0.24, 0.29, 0.26, 0.13, 0.0], "limiting_hop_bows_by_Å": 0.2}}, "ground_state": {"method": "r²SCAN", "program": "dft", "energy_above_hull_meV_per_atom": 46, "magnetic_order": "ferromagnetic", "kind_of_order_is_decided_in_this_method": false}, "notes_on_the_results": {"notes": ["As the potential relaxes it in this supercell, without DFT, the interstitial can rest in several forms. Form A is a pair of Ca atoms 2.82 Å apart, in place of one on a site of Ca. Form B, which is 0.40 eV higher, is at (0.13, 0.13, 0.37), with 1 In at 2.78 Å and 3 Ca at 2.91 Å.", "The barrier isn't corrected for the strain between the defect and its periodic copies, which is often worth 0.1 eV. The potential's correction, from a cell of 288 atoms (19.9 Å), wasn't applied, since its energies shift there against each other by up to 0.16 eV, which is more than strain would explain, so the cell's size may matter more than usual. With the larger cell's energies, the potential's own barrier would go from 0.29 to 0.13 eV. No elastic band was run there, and its forms and saddles were only relaxed again, so one of them may have turned into another.", "The supercell's net moment is 10.6 μB with the interstitial at rest, and 10.2 at the saddle. Each was started from one pattern of spins, and other states of the spins or orbitals, which weren't searched, could shift the barrier.", "On the potential's interstitial and saddle, r²SCAN found forces of 0.07 eV/Å (rms). Relaxing them in r²SCAN moved atoms by up to 0.11 Å. That took 1 step for the interstitial and 1 step for the saddle.", "Of 9 candidate hops, the potential has a finished band for 6. The search dropped 1 of the 9 beforehand, for lying over about 5 eV halfway or for sliding to another resting place. With no correction for the cell's size, it has the limiting hop's top at 0.29 eV. The lowest hops that this calculation left to the potential are one from form A to form B, in which 2 atoms move together, by 1.89 and 1.40 Å, with its top at 0.40 eV; one from form A to form B, in which 2 atoms move, but not in step, by 2.79 and 1.40 Å, at 0.40 eV. Those with no finished band include one from form B to form B, of 2.51 Å along ⟨100⟩, whose roughly relaxed middle lies at 2.13 eV.", "The easiest path, which crosses the crystal in the bc plane, takes 0.08 eV with a size correction, by a calculation that rests partly on structures which only the potential relaxed.", "To the potential this lattice is squeezed, with a mean pressure of 0.8 GPa, which can shift its own values. PET-OMat takes no spins as input, and learned mostly from parallel ones.", "In the supercell the potential has 0.17 eV for the saddle that limits its own easiest path, and on the same structures, with no atom moved, a second potential, MACE-MPA-0, has 0.17 eV."]}, "run_times": {"this_property": ["The learned potential PET-OMat, relaxations and nudged elastic bands for an interstitial's hops, then single points of the smaller cell in MACE-MPA-0 (73 atoms, at least 6 paths, minima and saddles relaxed again with 289 atoms): 4.1 min on 16 vCPUs (AMD EPYC).", "The learned potential PET-OMat, finite-difference Hessian to precondition DFT's steps, 4 runs (73 atoms): 36 to 43 s each on 4 vCPUs, summing to 2.6 min.", "r²SCAN single point, 8 runs (73 atoms, 3×3×3 k-mesh, spin-polarised): 6.2 to 30 min each on 16 vCPUs, summing to 99 min.", "Together these used 28 vCPU-hours."]}}